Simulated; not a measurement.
{"formula": "K2Te", "space_group": "Fm-3m", "property": "the band gap in the modified Becke–Johnson potential, a semilocal stand-in for a hybrid", "method": {"name": "the mBJ potential, starting from the crystal as relaxed in r²SCAN+rVV10", "program": "VASP 6.6.1", "run_in": "mBJ", "in_general": "Tran and Blaha's potential (2009) is made for gaps. It is self-consistent on the ground state's structure and magnetic order, without spin–orbit coupling. In our tests against measured gaps, it erred by 0.2 eV without bias for 29 common s–p semiconductors, where r²SCAN was 0.55 too low. mBJ averaged 0.7 too low for wide-gap insulators, 0.4 for empty d shells and 1.3 for copper(I). Open d shells can be far off. VASP gives the potential and its levels, and our own scripts find the band edges.", "caveats": ["The authors of mBJ fitted its two parameters to the measured band gaps of 23 solids, and this crystal may have been among them."]}, "structure": {"cell": {"a": 8.12}, "sites": [["K", "8c", 0.25, 0.25, 0.25], ["Te", "4a", 0, 0, 0]], "relaxed_in": "r²SCAN+rVV10", "starting_structure": "a measured one from the Crystallography Open Database"}, "values": {"band_gap_in_mBJ_in_eV": 4.0, "excess_of_the_least_direct_gap_over_the_band_gap_in_mBJ_in_eV": 0.05}, "notes_on_the_results": {"notes": ["Band gap in mBJ, by VASP, on the structure that r²SCAN+rVV10 gave: 4.00 eV, indirect, from a point near k = (0.62, 0.62, 0.05) to Γ. The least direct gap is 4.05 eV, at Γ. Here k is in the reciprocal axes of the conventional cell.", "The potential's strength c, which follows from the cell's mean of |∇ρ|/ρ, is 1.28. Becke and Johnson's own potential has c = 1.", "Band gap in r²SCAN+rVV10 itself, by our DFT code in the ground state: 2.54 eV, indirect, from L to Γ."]}, "run_times": {"this_calculation": ["VASP, mBJ ground state and band-edge search (3 atoms, 4×4×4 k-mesh): 61 s on 16 vCPUs (AMD EPYC)."]}}